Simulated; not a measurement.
{"formula": "Sc2RuGa2", "space_group": "C2/m", "property": "Mössbauer parameters", "of": {"nucleus": "99Ru"}, "method": {"name": "r²SCAN", "program": "dft", "known_error": "In our tests its isomer shifts missed 11 measured ones by 0.06 mm/s on average, of a range of 1.9."}, "notes": ["The parameters are for atoms at rest. Velocities are for the γ ray of 89.4 keV. The coupling is eQVzz, for the excited level's tabulated quadrupole moment Q of +231 mb (Stone, IAEA, INDC(NDS)-0833, 2021).", "The isomer shift is against Ru metal, from the density at the nucleus by a straight line that is fitted to the measured shifts of 11 sites. Four of those are complex ions, which we calculated in salts of our own choice. We haven't compared this nucleus's calculated couplings with measured ones."], "structure": {"cell": {"a": 10.69, "b": 3.422, "c": 10.737, "beta": 112.99}, "sites": [["Sc", "4i", 0.0037, 0, 0.1781], ["Sc", "4i", 0.1958, 0, 0.6247], ["Ru", "4i", 0.3007, 0, 0.1798], ["Ga", "4i", 0.3621, 0, 0.9583], ["Ga", "4i", 0.4669, 0, 0.6035]], "relaxed_in": "r²SCAN", "starting_structure": "a calculated one from the Alexandria database"}, "values": {"sites": {"Ru": {"isomer_shift_mm_per_s": -0.18, "quadrupole_coupling_mm_per_s": -0.68, "Vzz_1e21_V_per_m2": -8.72, "asymmetry": 0.61, "Vzz_axis": "at 51° to its shortest bond (to Ga)"}}}, "ground_state": {"method": "r²SCAN", "program": "dft", "energy_above_hull_meV_per_atom": 84, "magnetic_order": "none"}, "notes_on_the_results": {"notes": ["By Löwdin's projections, Ru's d orbitals hold 7.53 electrons, and dxy + dx²−y² − (dxz + dyz)/2 − dz² is +0.04, with z along the axis of Vzz. These counts move charge from anions to cations, so they compare only between sites with like neighbours, and to about 0.03 electron. A positive imbalance makes Vzz more positive, but uneven p orbitals, which aren't counted, often outweigh it."]}, "run_times": {"this_property": ["r²SCAN single point with electric field gradients, 2 runs (10 atoms): 32 s (1,080 k-points) and 54 s (2,304 k-points) on 16 vCPUs (Intel Xeon).", "r²SCAN single point (10 atoms, 480 k-points): 29 s on 16 vCPUs (Intel Xeon).", "Together these used 31 vCPU-minutes."]}}